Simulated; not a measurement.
{"formula": "La4Ni2Zn3", "space_group": "P2/m", "property": "surface energy and work function", "of": {"face": "(1 0 -1)", "termination": "half a plane of Zn, with La at 1.11 Å beneath it as cut"}, "method": {"name": "r²SCAN on a slab", "program": "dft", "known_error": "In our r²SCAN tests, work functions were 0.2 eV too low on average and up to 0.7 (37 faces of 16 crystals), and five elements' mean surface energies within 21% of measurement; compounds' are untested."}, "notes": ["The slab has no spin, so any moment that Ni would take up at the face is left out.", "The surface stress is rough: in our test on one face of a metal, it went from 0.8 to 1.9 N/m with the mesh and the thickness.", "The cut leaves half of one plane on each side, and a face that ends in a whole plane can have very different values.", "The cut breaks 22.9 La–Zn (3.13 to 3.41 Å), 5.7 La–La (3.62 Å), 2.9 Ni–Zn (2.88 Å) and 2.9 Zn–Zn (2.81 Å) bonds per nm², for the two new faces together.", "The slab is bare and stoichiometric. A learned potential (PET-OMat) chose its cut and starting positions, from which r²SCAN relaxed it. A reconstruction may have been missed, and no other thickness was tried."], "structure": {"cell": {"a": 7.291, "b": 3.791, "c": 7.914, "beta": 105.66}, "sites": [["La", "2m", 0.0777, 0, 0.7128], ["La", "2m", 0.3855, 0, 0.2013], ["Ni", "2n", 0.3431, 0.5, 0.8864], ["Zn", "1b", 0, 0.5, 0], ["Zn", "2n", 0.3163, 0.5, 0.5247]], "relaxed_in": "r²SCAN", "starting_structure": "a guess, made by putting other elements into another crystal's structure, and relaxing or resizing it with learned potentials", "slab": {"atoms": 54, "thickness_A": 18.1, "surface_cell": {"a": 3.79, "b": 18.4, "gamma": 90.0}}}, "values": {"surface_energy_J_per_m2": 0.87, "work_function_eV": 3.29, "tensile_surface_stress_averaged_over_directions_N_per_m": 0.0, "outer_atoms_move_out_from_slab_middle_A": {"Zn": -0.14}}, "ground_state": {"method": "r²SCAN", "program": "dft", "energy_above_hull_meV_per_atom": 2, "magnetic_order": "none"}, "notes_on_the_results": {"notes": ["Another cut of this face gives 0.84 J/m²."]}, "run_times": {"this_property": ["The learned potential PET-OMat, first guess at the structure, which DFT may not use (9 atoms): 8 s on 4 vCPUs (AMD EPYC).", "The learned potential PET-OMat, screening and relaxations of candidate slabs, 3 runs (at most 112 atoms): from 53 s (1 face) to 4.3 min (15 faces) on 16 vCPUs, summing to 6.1 min.", "r²SCAN relaxation in a fixed cell, 7 runs (cell with vacuum): from 35 s (18 atoms, 50 k-points, 5 steps) to 4.0 min (36 atoms, 30 k-points, 5 steps) on 16 vCPUs, summing to 13 min.", "r²SCAN single point, 13 runs: from 26 s (9 atoms, 1,080 k-points) to 96 s (54 atoms, 45 k-points, cell with vacuum) on 16 vCPUs, summing to 12 min.", "Together these used 8.5 vCPU-hours.", "These runs were for 7 cuts of its faces together."]}}